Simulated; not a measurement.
{"formula": "Mg3MoO6", "space_group": "R-3", "property": "dielectric response", "method": {"name": "r²SCAN perturbation theory, at 0 K", "program": "dft", "known_error": "In our tests against measurements, in r²SCAN, electronic permittivities under 5, in transition metals' compounds, were typically 10% off (4 crystals), and static ones from 20 to 40 were 16% off (20, mostly measured at room temperature)."}, "notes": ["The indices and the reflectance, at normal incidence, hold well below the gap and above the vibrations, and the polarisability is by Clausius and Mossotti's relation. A single permittivity is a mean over directions, and the single index and the reflectance follow from the mean electronic permittivity. The principal indices are listed lowest first, and the birefringence is their spread.", "Tensors have x along a and y in the plane of a and b, and a Born tensor is that of the atom at its site's listed position, with a row for each direction of the field. An element's sites are numbered in the structure's order.", "The listed frequencies are harmonic, at Γ and transverse, with each degenerate set given once. Stability away from Γ wasn't calculated.", "The remaining notes are on the crystal's structure and ground state.", "The gap in r²SCAN is typically 20 to 30% too narrow, by our tests."], "caution": "The crystal's structure or ground state is in some doubt; see the notes after the results.", "values": {"static_permittivity": 27.1, "electronic_permittivity": 4.29, "ionic_permittivity": 22.8, "refractive_index": 2.07, "principal_refractive_indices": [2.04, 2.088, 2.088], "birefringence": 0.048, "reflectance_below_the_gap": 0.122, "electronic_polarisability_Å3_per_formula_unit": 13.5, "static_permittivity_tensor": [[31.2, 0, 0], [0, 31.2, 0], [0, 0, 19.0]], "electronic_permittivity_tensor": [[4.36, 0, 0], [0, 4.36, 0], [0, 0, 4.16]], "born_charges_e": [{"site": "Mg", "mean": 2.26, "tensor": [[1.96, -0.14, -0.1], [-0.05, 2.66, -0.22], [-0.51, 0.24, 2.17]]}, {"site": "Mo1", "mean": 7.27, "tensor": [[7.1, -0.12, 0], [0.12, 7.1, 0], [0, 0, 7.6]]}, {"site": "Mo2", "mean": 7.26, "tensor": [[7.76, 0.06, 0], [-0.06, 7.76, 0], [0, 0, 6.27]]}, {"site": "O1", "mean": -2.33, "tensor": [[-1.9, 0.63, -0.72], [0.58, -2.85, 1.21], [-0.34, 0.96, -2.25]]}, {"site": "O2", "mean": -2.35, "tensor": [[-1.7, 0.61, -0.46], [0.54, -3.13, 0.9], [-0.3, 1.04, -2.23]]}], "infrared_active_frequencies_cm-1": [108, 127, 167, 197, 224, 240, 259, 277, 280, 319, 354, 359, 387, 405, 455, 500, 560, 598, 647, 656], "permittivity_that_each_adds": [4.51, 0.48, 3.25, 2.42, 6.9, 0.01, 0.17, 0.27, 0.03, 0.0, 0.45, 1.1, 0.01, 1.21, 0.18, 0.08, 0.33, 1.11, 0.0, 0.31], "other_optical_frequencies_cm-1": [197, 237, 258, 270, 275, 278, 326, 348, 366, 368, 453, 461, 474, 505, 654, 713, 818, 829], "highest_polar_longitudinal_frequency_cm-1": 814}, "structure": {"cell": {"a": 8.607, "c": 10.115}, "sites": [["Mg", "18f", 0.0429, 0.2701, 0.2063], ["Mo", "3a", 0, 0, 0], ["Mo", "3b", 0, 0, 0.5], ["O", "18f", 0.0214, 0.1865, 0.8861], ["O", "18f", 0.0241, 0.1975, 0.3971]], "relaxed_in": "r²SCAN", "starting_structure": "a calculated one from the Alexandria database"}, "ground_state": {"method": "r²SCAN", "program": "dft", "energy_above_hull_meV_per_atom": 61, "magnetic_order": "none"}, "notes_on_the_results": {"notes": ["Of the 22.8 that the ions add to the mean permittivity, 6.90 comes from the vibration at 224 cm⁻¹ (kinetic energy 56% O, 26% Mg and 19% Mo), 4.51 from that at 108 cm⁻¹ (50% Mo, 28% Mg and 22% O) and 3.25 from that at 167 cm⁻¹ (52% Mg, 37% O and 12% Mo). The polar vibrations' mean frequency, weighted by what each adds and taken over inverse squares, is 173 cm⁻¹.", "The lowest optical vibration's kinetic energy is 50% Mo, 28% Mg and 22% O, and the highest one's 99% O.", "The structure's symmetry forbids piezoelectricity.", "The remaining notes are on the crystal's structure and ground state.", "Another structure of this formula, one from Alexandria in space group R3, lies 17 meV per atom below the crystal."]}, "run_times": {"this_property": ["r²SCAN DFPT Γ-point phonons, permittivity and Born charges with their ground state (20 atoms, 81 k-points, further k-points of its own for the field's response): 44 s on 16 vCPUs (AMD EPYC)."]}}